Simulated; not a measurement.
{"material": "amorphous Ca₀.₇Sc₀.₃O₁.₁₅ on 4H-SiC", "family": "amorphous insulators on GaN and silicon carbide", "design": {"channel": "4H-SiC", "host": "Ca", "guest": "Sc", "share": 0.3, "nitrogen": 0}, "what": "one periodic stack of amorphous Ca₀.₇Sc₀.₃O₁.₁₅ and 4H-SiC(0001), with two interfaces", "formula": "Ca33Sc14C120H24O66Si120", "method": "Quenched from the melt with the learned potential PET-MAD, and partly relaxed in r²SCAN with the channel's inner planes held. The barriers use this stack's line-up, HSE06 edges for the channel, and dielectric-dependent PBE0 edges for the vibrating glass. The channel is two mirrored halves, whose backs are capped with hydrogen and face each other across a gap.", "check_against_measurements": {"summary": "Barriers for holes were compared with 18 photoemission values from three groups, mostly of simple oxides on GaN. A change of insulator within one group's values was 0.63 eV off, against 1.03 eV for predicting no change, but among the metal oxides alone it was hardly better than predicting no change. Barriers for electrons failed the same check (1.6 eV off, no better than no change), and oxynitrides, the interface's own dipole and the other properties are unchecked.", "properties": {"barrier for holes": {"bar": "missed, with an error in a change of 0.63 eV, where 0.5 was allowed and predicting no change gives 1.03", "least_change_taken_as_resolved": "0.65 eV"}}, "failed": {"barrier for electrons": "an error in a change of 1.63 eV, against a bar of 0.50 and 1.60 for predicting no change"}}, "known_limit": "Against 12 measured cases on GaN and SiC, ten of this method's conduction edges were within about 0.8 eV, as often high as low. MgO's was about 3 eV too low, and that of an oxide of Al and Ti 1.5 eV too high. So a change in the barrier for electrons between insulators was no better than predicting none.", "caveats": ["By our own rule, a cell is partly crystallised if its cations' strongest Bragg peak is over half a perfect crystal's. Glassy ones have 0.15 to 0.4 of it, and some lie between.", "The hybrid's gaps of these glasses can miss those of real films by about 2 eV either way. Silica's is 9.9 eV against a measured 8.9 (Afanas'ev and Stesmans, 2000), and MgO's barriers on GaN are 2.3 eV for holes and 0.1 for electrons, against a measured 1.2 and 2.8 (Supardan and colleagues, 2019)."], "quench_ps": 13.8, "partly_crystallised": false, "strongest_bragg_peak_of_the_cations": 0.231, "barriers_ev": {"electrons": -0.929, "holes": 3.05}, "r2scan_gap_at_one_k_point_ev": 1.19, "largest_force_left_ev_angstrom": 0.207, "structure_from_learned_potential": {"lattice_angstrom": [[9.228, 5.328, 0.0], [-9.228, 5.328, 0.0], [0.0, 0.0, 50.087]], "sites_fractional": [["Si", 0.0068, 0.5024, 0.5483], ["Si", 0.1681, 0.8308, 0.5462], ["Si", 0.0009, 0.9975, 0.5468], ["Si", 0.1678, 0.3353, 0.5481], ["Si", 0.3396, 0.6731, 0.5471], ["Si", 0.3347, 0.1648, 0.5457], ["Si", 0.498, 0.4998, 0.5476], ["Si", 0.6703, 0.8388, 0.5485], ["Si", 0.5024, 0.0068, 0.5477], ["Si", 0.6695, 0.3367, 0.5473], ["Si", 0.8364, 0.6685, 0.5474], ["Si", 0.8325, 0.1696, 0.549], ["C", 0.1702, 0.6667, 0.5342], ["C", 0.3346, 0.9999, 0.534], ["C", 0.168, 0.1681, 0.535], ["C", 0.3337, 0.5016, 0.5348], ["C", 0.505, 0.8402, 0.535], ["C", 0.5009, 0.3346, 0.5347], ["C", 0.6667, 0.668, 0.5356], ["C", 0.836, 0.0029, 0.5353], ["C", 0.6682, 0.1701, 0.5346], ["C", 0.8377, 0.5017, 0.5351], ["C", 0.0016, 0.8331, 0.5339], ["C", 0.0016, 0.3338, 0.5354], ["Si", 0.167, 0.6662, 0.4969], ["Si", 0.3337, 0.9998, 0.4966], ["Si", 0.1665, 0.167, 0.497], ["Si", 0.333, 0.5001, 0.4971], ["Si", 0.5011, 0.8349, 0.4973], ["Si", 0.5003, 0.3337, 0.4969], ["Si", 0.6664, 0.6671, 0.4975], ["Si", 0.8335, 0.0005, 0.4974], ["Si", 0.667, 0.1671, 0.4972], ["Si", 0.8344, 0.5002, 0.4973], ["Si", 0.9999, 0.8331, 0.4967], ["Si", 0.0001, 0.3333, 0.4975], ["C", 0.1667, 0.5, 0.4844], ["C", 0.3333, 0.8333, 0.4844], ["C", 0.1667, 1.0, 0.4844], ["C", 0.3333, 0.3333, 0.4844], ["C", 0.5, 0.6667, 0.4844], ["C", 0.5, 0.1667, 0.4844], ["C", 0.6667, 0.5, 0.4844], ["C", 0.8333, 0.8333, 0.4844], ["C", 0.6667, 1.0, 0.4844], ["C", 0.8333, 0.3333, 0.4844], ["C", 0.0, 0.6667, 0.4844], ["C", 0.0, 0.1667, 0.4844], ["Si", 0.1667, 0.5, 0.4466], ["Si", 0.3333, 0.8333, 0.4466], ["Si", 0.1667, 1.0, 0.4466], ["Si", 0.3333, 0.3333, 0.4466], ["Si", 0.5, 0.6667, 0.4466], ["Si", 0.5, 0.1667, 0.4466], ["Si", 0.6667, 0.5, 0.4466], ["Si", 0.8333, 0.8333, 0.4466], ["Si", 0.6667, 1.0, 0.4466], ["Si", 0.8333, 0.3333, 0.4466], ["Si", 0.0, 0.6667, 0.4466], ["Si", 0.0, 0.1667, 0.4466], ["C", 0.1667, 0.6667, 0.434], ["C", 0.3333, 0.0, 0.434], ["C", 0.1667, 0.1667, 0.434], ["C", 0.3333, 0.5, 0.434], ["C", 0.5, 0.8333, 0.434], ["C", 0.5, 0.3333, 0.434], ["C", 0.6667, 0.6667, 0.434], ["C", 0.8333, 0.0, 0.434], ["C", 0.6667, 0.1667, 0.434], ["C", 0.8333, 0.5, 0.434], ["C", 0.0, 0.8333, 0.434], ["C", 0.0, 0.3333, 0.434], ["Si", 0.1667, 0.6667, 0.3963], ["Si", 0.3333, 0.0, 0.3963], ["Si", 0.1667, 0.1667, 0.3963], ["Si", 0.3333, 0.5, 0.3963], ["Si", 0.5, 0.8333, 0.3963], ["Si", 0.5, 0.3333, 0.3963], ["Si", 0.6667, 0.6667, 0.3963], ["Si", 0.8333, 0.0, 0.3963], ["Si", 0.6667, 0.1667, 0.3963], ["Si", 0.8333, 0.5, 0.3963], ["Si", 0.0, 0.8333, 0.3963], ["Si", 0.0, 0.3333, 0.3963], ["C", 1.0, 0.5, 0.3839], ["C", 0.1667, 0.8333, 0.3839], ["C", 0.0, 0.0, 0.3839], ["C", 0.1667, 0.3333, 0.3839], ["C", 0.3333, 0.6667, 0.3839], ["C", 0.3333, 0.1667, 0.3839], ["C", 0.5, 0.5, 0.3839], ["C", 0.6667, 0.8333, 0.3839], ["C", 0.5, 1.0, 0.3839], ["C", 0.6667, 0.3333, 0.3839], ["C", 0.8333, 0.6667, 0.3839], ["C", 0.8333, 0.1667, 0.3839], ["Si", 1.0, 0.5, 0.3461], ["Si", 0.1667, 0.8333, 0.3461], ["Si", 0.0, 0.0, 0.3461], ["Si", 0.1667, 0.3333, 0.3461], ["Si", 0.3333, 0.6667, 0.3461], ["Si", 0.3333, 0.1667, 0.3461], ["Si", 0.5, 0.5, 0.3461], ["Si", 0.6667, 0.8333, 0.3461], ["Si", 0.5, 1.0, 0.3461], ["Si", 0.6667, 0.3333, 0.3461], ["Si", 0.8333, 0.6667, 0.3461], ["Si", 0.8333, 0.1667, 0.3461], ["C", 0.1667, 0.6667, 0.3335], ["C", 0.3333, 0.0, 0.3335], ["C", 0.1667, 0.1667, 0.3335], ["C", 0.3333, 0.5, 0.3335], ["C", 0.5, 0.8333, 0.3335], ["C", 0.5, 0.3333, 0.3335], ["C", 0.6667, 0.6667, 0.3335], ["C", 0.8333, 0.0, 0.3335], ["C", 0.6667, 0.1667, 0.3335], ["C", 0.8333, 0.5, 0.3335], ["C", 0.0, 0.8333, 0.3335], ["C", 0.0, 0.3333, 0.3335], ["H", 0.1667, 0.6667, 0.3121], ["H", 0.3333, 0.0, 0.3121], ["H", 0.1667, 0.1667, 0.3121], ["H", 0.3333, 0.5, 0.3121], ["H", 0.5, 0.8333, 0.3121], ["H", 0.5, 0.3333, 0.3121], ["H", 0.6667, 0.6667, 0.3121], ["H", 0.8333, 0.0, 0.3121], ["H", 0.6667, 0.1667, 0.3121], ["H", 0.8333, 0.5, 0.3121], ["H", 0.0, 0.8333, 0.3121], ["H", 0.0, 0.3333, 0.3121], ["Si", 0.0041, 0.5096, 0.0011], ["Si", 0.1719, 0.8373, 0.9997], ["Si", 0.0048, 0.0049, 0.9989], ["Si", 0.1649, 0.3328, 0.0003], ["Si", 0.3356, 0.6672, 0.9984], ["Si", 0.339, 0.1707, 0.9984], ["Si", 0.5018, 0.5008, 0.9996], ["Si", 0.6682, 0.84, 0.9992], ["Si", 0.5041, 0.0038, 0.0003], ["Si", 0.6757, 0.3407, 0.0007], ["Si", 0.8349, 0.6713, 0.9979], ["Si", 0.8383, 0.1715, 0.0004], ["C", 0.1728, 0.672, 0.0127], ["C", 0.337, 0.0042, 0.0122], ["C", 0.1705, 0.1685, 0.0121], ["C", 0.3342, 0.5002, 0.0119], ["C", 0.5008, 0.8348, 0.0122], ["C", 0.5043, 0.336, 0.0122], ["C", 0.6683, 0.6711, 0.0113], ["C", 0.8375, 0.0041, 0.012], ["C", 0.6714, 0.1703, 0.0127], ["C", 0.8373, 0.5085, 0.0132], ["C", 0.0024, 0.8366, 0.0113], ["C", 0.0014, 0.3382, 0.0128], ["Si", 0.1682, 0.6679, 0.0502], ["Si", 0.3338, 0.0008, 0.05], ["Si", 0.1675, 0.1666, 0.0499], ["Si", 0.3335, 0.5002, 0.0499], ["Si", 0.4997, 0.8331, 0.05], ["Si", 0.5004, 0.3336, 0.05], ["Si", 0.6671, 0.6675, 0.0496], ["Si", 0.8341, 0.0006, 0.05], ["Si", 0.6676, 0.1672, 0.0504], ["Si", 0.8339, 0.5021, 0.0504], ["Si", 0.0001, 0.8337, 0.0496], ["Si", 0.0, 0.334, 0.0504], ["C", 0.1667, 0.5, 0.0627], ["C", 0.3333, 0.8333, 0.0627], ["C", 0.1667, 1.0, 0.0627], ["C", 0.3333, 0.3333, 0.0627], ["C", 0.5, 0.6667, 0.0627], ["C", 0.5, 0.1667, 0.0627], ["C", 0.6667, 0.5, 0.0627], ["C", 0.8333, 0.8333, 0.0627], ["C", 0.6667, 1.0, 0.0627], ["C", 0.8333, 0.3333, 0.0627], ["C", 0.0, 0.6667, 0.0627], ["C", 0.0, 0.1667, 0.0627], ["Si", 0.1667, 0.5, 0.1005], ["Si", 0.3333, 0.8333, 0.1005], ["Si", 0.1667, 1.0, 0.1005], ["Si", 0.3333, 0.3333, 0.1005], ["Si", 0.5, 0.6667, 0.1005], ["Si", 0.5, 0.1667, 0.1005], ["Si", 0.6667, 0.5, 0.1005], ["Si", 0.8333, 0.8333, 0.1005], ["Si", 0.6667, 1.0, 0.1005], ["Si", 0.8333, 0.3333, 0.1005], ["Si", 0.0, 0.6667, 0.1005], ["Si", 0.0, 0.1667, 0.1005], ["C", 0.1667, 0.6667, 0.1131], ["C", 0.3333, 0.0, 0.1131], ["C", 0.1667, 0.1667, 0.1131], ["C", 0.3333, 0.5, 0.1131], ["C", 0.5, 0.8333, 0.1131], ["C", 0.5, 0.3333, 0.1131], ["C", 0.6667, 0.6667, 0.1131], ["C", 0.8333, 0.0, 0.1131], ["C", 0.6667, 0.1667, 0.1131], ["C", 0.8333, 0.5, 0.1131], ["C", 0.0, 0.8333, 0.1131], ["C", 0.0, 0.3333, 0.1131], ["Si", 0.1667, 0.6667, 0.1508], ["Si", 0.3333, 0.0, 0.1508], ["Si", 0.1667, 0.1667, 0.1508], ["Si", 0.3333, 0.5, 0.1508], ["Si", 0.5, 0.8333, 0.1508], ["Si", 0.5, 0.3333, 0.1508], ["Si", 0.6667, 0.6667, 0.1508], ["Si", 0.8333, 0.0, 0.1508], ["Si", 0.6667, 0.1667, 0.1508], ["Si", 0.8333, 0.5, 0.1508], ["Si", 0.0, 0.8333, 0.1508], ["Si", 0.0, 0.3333, 0.1508], ["C", 1.0, 0.5, 0.1633], ["C", 0.1667, 0.8333, 0.1633], ["C", 0.0, 0.0, 0.1633], ["C", 0.1667, 0.3333, 0.1633], ["C", 0.3333, 0.6667, 0.1633], ["C", 0.3333, 0.1667, 0.1633], ["C", 0.5, 0.5, 0.1633], ["C", 0.6667, 0.8333, 0.1633], ["C", 0.5, 1.0, 0.1633], ["C", 0.6667, 0.3333, 0.1633], ["C", 0.8333, 0.6667, 0.1633], ["C", 0.8333, 0.1667, 0.1633], ["Si", 1.0, 0.5, 0.2011], ["Si", 0.1667, 0.8333, 0.2011], ["Si", 0.0, 0.0, 0.2011], ["Si", 0.1667, 0.3333, 0.2011], ["Si", 0.3333, 0.6667, 0.2011], ["Si", 0.3333, 0.1667, 0.2011], ["Si", 0.5, 0.5, 0.2011], ["Si", 0.6667, 0.8333, 0.2011], ["Si", 0.5, 1.0, 0.2011], ["Si", 0.6667, 0.3333, 0.2011], ["Si", 0.8333, 0.6667, 0.2011], ["Si", 0.8333, 0.1667, 0.2011], ["C", 0.1667, 0.6667, 0.2137], ["C", 0.3333, 0.0, 0.2137], ["C", 0.1667, 0.1667, 0.2137], ["C", 0.3333, 0.5, 0.2137], ["C", 0.5, 0.8333, 0.2137], ["C", 0.5, 0.3333, 0.2137], ["C", 0.6667, 0.6667, 0.2137], ["C", 0.8333, 0.0, 0.2137], ["C", 0.6667, 0.1667, 0.2137], ["C", 0.8333, 0.5, 0.2137], ["C", 0.0, 0.8333, 0.2137], ["C", 0.0, 0.3333, 0.2137], ["H", 0.1667, 0.6667, 0.235], ["H", 0.3333, 0.0, 0.235], ["H", 0.1667, 0.1667, 0.235], ["H", 0.3333, 0.5, 0.235], ["H", 0.5, 0.8333, 0.235], ["H", 0.5, 0.3333, 0.235], ["H", 0.6667, 0.6667, 0.235], ["H", 0.8333, 0.0, 0.235], ["H", 0.6667, 0.1667, 0.235], ["H", 0.8333, 0.5, 0.235], ["H", 0.0, 0.8333, 0.235], ["H", 0.0, 0.3333, 0.235], ["O", 0.9915, 0.0759, 0.7349], ["O", 0.3194, 0.416, 0.8627], ["Ca", 0.8095, 0.6822, 0.7928], ["Ca", 0.9561, 0.7952, 0.6559], ["O", 0.541, 0.1392, 0.8087], ["Ca", 0.1298, 0.6986, 0.7681], ["Sc", 0.8679, 0.3542, 0.9457], ["O", 0.443, 0.1886, 0.8969], ["O", 0.6415, 0.4254, 0.7665], ["O", 0.931, 0.5266, 0.7914], ["O", 0.8256, 0.8069, 0.6937], ["Ca", 0.7584, 0.3671, 0.8205], ["O", 0.803, 0.0, 0.647], ["O", 0.0225, 0.5079, 0.5808], ["O", 0.168, 0.1658, 0.6246], ["O", 0.7008, 0.3537, 0.9687], ["O", 0.0085, 0.9895, 0.5796], ["O", 0.4838, 0.487, 0.5805], ["O", 0.6369, 0.0787, 0.8629], ["Ca", 0.2791, 0.1145, 0.7224], ["O", 0.5302, 0.0331, 0.6423], ["O", 0.8314, 0.6796, 0.9649], ["O", 0.3314, 0.655, 0.9658], ["O", 0.4984, 0.1445, 0.7331], ["O", 0.7462, 0.5667, 0.833], ["Ca", 0.9483, 0.1113, 0.6066], ["O", 0.4265, 0.2989, 0.6904], ["Ca", 0.0249, 0.6613, 0.8358], ["Ca", 0.0616, 0.9615, 0.7683], ["Ca", 0.3694, 0.9535, 0.881], ["Sc", 0.0126, 0.1623, 0.94], ["O", 0.8255, 0.9125, 0.7798], ["O", 0.8374, 0.6684, 0.5797], ["Ca", 0.6292, 0.8056, 0.6724], ["Sc", 0.844, 0.4548, 0.7557], ["O", 0.1781, 0.9015, 0.6352], ["O", 0.5009, 0.4956, 0.9667], ["Sc", 0.5685, 0.19, 0.6082], ["Ca", 0.7041, 0.168, 0.7177], ["Ca", 0.0159, 0.8462, 0.9401], ["O", 0.3021, 0.8663, 0.84], ["O", 0.1767, 0.8392, 0.967], ["Sc", 0.6754, 0.95, 0.8846], ["Ca", 0.0892, 0.385, 0.8778], ["O", 0.3533, 0.6849, 0.5794], ["Ca", 0.356, 0.0056, 0.9393], ["Ca", 0.2051, 0.5356, 0.606], ["O", 0.9242, 0.4254, 0.855], ["O", 0.5199, 0.9036, 0.912], ["Ca", 0.6353, 0.4065, 0.6604], ["Sc", 0.3036, 0.9653, 0.8054], ["Ca", 0.769, 0.8457, 0.736], ["Ca", 0.5739, 0.4107, 0.7229], ["Sc", 0.0182, 0.7897, 0.7117], ["Sc", 0.1654, 0.9755, 0.6], ["Ca", 0.8521, 0.5076, 0.6053], ["Ca", 0.5419, 0.9297, 0.8263], ["Ca", 0.9048, 0.1433, 0.7694], ["O", 0.1708, 0.8302, 0.5785], ["Ca", 0.1684, 0.6609, 0.9382], ["O", 0.0041, 0.5216, 0.9689], ["Ca", 0.9599, 0.0679, 0.6902], ["O", 0.764, 0.2388, 0.7606], ["O", 0.0495, 0.6708, 0.6816], ["O", 0.397, 0.7002, 0.6417], ["Sc", 0.3495, 0.3119, 0.8914], ["O", 0.3496, 0.1732, 0.9657], ["O", 0.6685, 0.8563, 0.9665], ["O", 0.6133, 0.9166, 0.7118], ["O", 0.5148, 0.0095, 0.9678], ["Sc", 0.5264, 0.2082, 0.7725], ["O", 0.0294, 0.5154, 0.7339], ["Ca", 0.539, 0.329, 0.94], ["O", 0.5024, 0.0246, 0.5805], ["O", 0.0371, 0.4265, 0.9198], ["Sc", 0.7416, 0.1462, 0.6534], ["O", 0.8257, 0.172, 0.581], ["O", 0.1449, 0.3162, 0.9679], ["O", 0.3066, 0.1161, 0.7754], ["O", 0.1724, 0.253, 0.9131], ["O", 0.6738, 0.8447, 0.5812], ["O", 0.8827, 0.2491, 0.6848], ["O", 0.7002, 0.2197, 0.9234], ["O", 0.3671, 0.855, 0.7819], ["Sc", 0.6622, 0.0145, 0.9417], ["Sc", 0.9642, 0.4684, 0.6971], ["Ca", 0.2999, 0.8239, 0.6589], ["Ca", 0.5648, 0.5829, 0.856], ["O", 0.9003, 0.7169, 0.7468], ["O", 0.7643, 0.4151, 0.7065], ["O", 0.7529, 0.3088, 0.6332], ["O", 0.6142, 0.8061, 0.8563], ["O", 0.1823, 0.8436, 0.9121], ["Ca", 0.6983, 0.2836, 0.8822], ["Ca", 0.2914, 0.1367, 0.6575], ["Ca", 0.5107, 0.8622, 0.6068], ["O", 0.1224, 0.9859, 0.6886], ["O", 0.1974, 0.8735, 0.7335], ["O", 0.6668, 0.3403, 0.58], ["O", 0.8296, 0.0159, 0.9169], ["O", 0.0083, 0.0132, 0.9656], ["O", 0.175, 0.3366, 0.5815], ["Ca", 0.4223, 0.9049, 0.7389], ["O", 0.083, 0.8299, 0.8007], ["Sc", 0.3353, 0.3083, 0.6018], ["O", 0.7608, 0.6121, 0.6384], ["Ca", 0.6649, 0.662, 0.6034], ["Ca", 0.6506, 0.6804, 0.9415], ["Ca", 0.3106, 0.4649, 0.9414], ["O", 0.3322, 0.1545, 0.5792], ["O", 0.8461, 0.1753, 0.9663], ["O", 0.5088, 0.4895, 0.9109], ["O", 0.4718, 0.2862, 0.6275]]}, "structure_after_r2scan": {"lattice_angstrom": [[9.228, 5.328, 0.0], [-9.228, 5.328, 0.0], [0.0, 0.0, 50.087]], "sites_fractional": [["Si", 0.0068, 0.5008, 0.5474], ["Si", 0.1687, 0.8299, 0.5465], ["Si", 0.0002, 0.9951, 0.5464], ["Si", 0.1662, 0.3337, 0.5474], ["Si", 0.3387, 0.6699, 0.5465], ["Si", 0.3326, 0.161, 0.5459], ["Si", 0.4941, 0.4944, 0.5473], ["Si", 0.6711, 0.8385, 0.5484], ["Si", 0.5017, 0.0047, 0.5472], ["Si", 0.6661, 0.3325, 0.5467], ["Si", 0.837, 0.6655, 0.548], ["Si", 0.8335, 0.1701, 0.5487], ["C", 0.1702, 0.6662, 0.5341], ["C", 0.3337, 0.9979, 0.534], ["C", 0.1673, 0.1659, 0.5351], ["C", 0.3328, 0.4995, 0.5344], ["C", 0.5048, 0.838, 0.5351], ["C", 0.4985, 0.3309, 0.5346], ["C", 0.6662, 0.6656, 0.5366], ["C", 0.8359, 0.0022, 0.5353], ["C", 0.6678, 0.168, 0.5345], ["C", 0.8359, 0.499, 0.5354], ["C", 0.0009, 0.8301, 0.5342], ["C", 0.0009, 0.3326, 0.5349], ["Si", 0.1671, 0.6663, 0.4968], ["Si", 0.3335, 0.9995, 0.4966], ["Si", 0.1666, 0.1667, 0.497], ["Si", 0.3329, 0.4998, 0.4969], ["Si", 0.5012, 0.8346, 0.4972], ["Si", 0.4995, 0.3327, 0.4968], ["Si", 0.6664, 0.6666, 0.4977], ["Si", 0.8335, 0.0005, 0.4973], ["Si", 0.6671, 0.1668, 0.497], ["Si", 0.834, 0.4998, 0.4972], ["Si", 0.9998, 0.8322, 0.4968], ["Si", 0.0, 0.333, 0.4972], ["C", 0.1667, 0.5, 0.4844], ["C", 0.3333, 0.8333, 0.4844], ["C", 0.1667, 1.0, 0.4844], ["C", 0.3333, 0.3333, 0.4844], ["C", 0.5, 0.6667, 0.4844], ["C", 0.5, 0.1667, 0.4844], ["C", 0.6667, 0.5, 0.4844], ["C", 0.8333, 0.8333, 0.4844], ["C", 0.6667, 1.0, 0.4844], ["C", 0.8333, 0.3333, 0.4844], ["C", 0.0, 0.6667, 0.4844], ["C", 0.0, 0.1667, 0.4844], ["Si", 0.1667, 0.5, 0.4466], ["Si", 0.3333, 0.8333, 0.4466], ["Si", 0.1667, 1.0, 0.4466], ["Si", 0.3333, 0.3333, 0.4466], ["Si", 0.5, 0.6667, 0.4466], ["Si", 0.5, 0.1667, 0.4466], ["Si", 0.6667, 0.5, 0.4466], ["Si", 0.8333, 0.8333, 0.4466], ["Si", 0.6667, 1.0, 0.4466], ["Si", 0.8333, 0.3333, 0.4466], ["Si", 0.0, 0.6667, 0.4466], ["Si", 0.0, 0.1667, 0.4466], ["C", 0.1667, 0.6667, 0.434], ["C", 0.3333, 0.0, 0.434], ["C", 0.1667, 0.1667, 0.434], ["C", 0.3333, 0.5, 0.434], ["C", 0.5, 0.8333, 0.434], ["C", 0.5, 0.3333, 0.434], ["C", 0.6667, 0.6667, 0.434], ["C", 0.8333, 0.0, 0.434], ["C", 0.6667, 0.1667, 0.434], ["C", 0.8333, 0.5, 0.434], ["C", 0.0, 0.8333, 0.434], ["C", 0.0, 0.3333, 0.434], ["Si", 0.1667, 0.6667, 0.3963], ["Si", 0.3333, 0.0, 0.3963], ["Si", 0.1667, 0.1667, 0.3963], ["Si", 0.3333, 0.5, 0.3963], ["Si", 0.5, 0.8333, 0.3963], ["Si", 0.5, 0.3333, 0.3963], ["Si", 0.6667, 0.6667, 0.3963], ["Si", 0.8333, 0.0, 0.3963], ["Si", 0.6667, 0.1667, 0.3963], ["Si", 0.8333, 0.5, 0.3963], ["Si", 0.0, 0.8333, 0.3963], ["Si", 0.0, 0.3333, 0.3963], ["C", 1.0, 0.5, 0.3839], ["C", 0.1667, 0.8333, 0.3839], ["C", 0.0, 0.0, 0.3839], ["C", 0.1667, 0.3333, 0.3839], ["C", 0.3333, 0.6667, 0.3839], ["C", 0.3333, 0.1667, 0.3839], ["C", 0.5, 0.5, 0.3839], ["C", 0.6667, 0.8333, 0.3839], ["C", 0.5, 1.0, 0.3839], ["C", 0.6667, 0.3333, 0.3839], ["C", 0.8333, 0.6667, 0.3839], ["C", 0.8333, 0.1667, 0.3839], ["Si", 1.0, 0.5, 0.3461], ["Si", 0.1667, 0.8333, 0.3461], ["Si", 0.0, 0.0, 0.3461], ["Si", 0.1667, 0.3333, 0.3461], ["Si", 0.3333, 0.6667, 0.3461], ["Si", 0.3333, 0.1667, 0.3461], ["Si", 0.5, 0.5, 0.3461], ["Si", 0.6667, 0.8333, 0.3461], ["Si", 0.5, 1.0, 0.3461], ["Si", 0.6667, 0.3333, 0.3461], ["Si", 0.8333, 0.6667, 0.3461], ["Si", 0.8333, 0.1667, 0.3461], ["C", 0.1667, 0.6667, 0.3335], ["C", 0.3333, 0.0, 0.3335], ["C", 0.1667, 0.1667, 0.3335], ["C", 0.3333, 0.5, 0.3335], ["C", 0.5, 0.8333, 0.3335], ["C", 0.5, 0.3333, 0.3335], ["C", 0.6667, 0.6667, 0.3335], ["C", 0.8333, 0.0, 0.3335], ["C", 0.6667, 0.1667, 0.3335], ["C", 0.8333, 0.5, 0.3335], ["C", 0.0, 0.8333, 0.3335], ["C", 0.0, 0.3333, 0.3335], ["H", 0.1667, 0.6667, 0.3121], ["H", 0.3333, 0.0, 0.3121], ["H", 0.1667, 0.1667, 0.3121], ["H", 0.3333, 0.5, 0.3121], ["H", 0.5, 0.8333, 0.3121], ["H", 0.5, 0.3333, 0.3121], ["H", 0.6667, 0.6667, 0.3121], ["H", 0.8333, 0.0, 0.3121], ["H", 0.6667, 0.1667, 0.3121], ["H", 0.8333, 0.5, 0.3121], ["H", 0.0, 0.8333, 0.3121], ["H", 0.0, 0.3333, 0.3121], ["Si", 0.0002, 0.5058, 0.0014], ["Si", 0.1682, 0.8337, 0.0], ["Si", 0.0006, 0.0014, 0.9996], ["Si", 0.1607, 0.3289, 0.0006], ["Si", 0.3326, 0.664, 0.9985], ["Si", 0.3341, 0.1666, 0.9987], ["Si", 0.4971, 0.497, 0.9997], ["Si", 0.6647, 0.8378, 0.9994], ["Si", 0.4994, 0.0009, 0.0006], ["Si", 0.6717, 0.3376, 0.0011], ["Si", 0.8303, 0.6671, 0.9982], ["Si", 0.8336, 0.1682, 0.0009], ["C", 0.1696, 0.6687, 0.0126], ["C", 0.3331, 0.0011, 0.0124], ["C", 0.167, 0.1656, 0.0123], ["C", 0.3306, 0.4971, 0.0119], ["C", 0.4976, 0.8326, 0.0122], ["C", 0.5008, 0.3331, 0.0121], ["C", 0.6643, 0.6683, 0.0112], ["C", 0.834, 0.0015, 0.0121], ["C", 0.6674, 0.1674, 0.0128], ["C", 0.8339, 0.5054, 0.0133], ["C", 0.9988, 0.8332, 0.0114], ["C", 0.9979, 0.3352, 0.0129], ["Si", 0.1678, 0.6673, 0.0502], ["Si", 0.3332, 0.0002, 0.0501], ["Si", 0.167, 0.1661, 0.05], ["Si", 0.3328, 0.4995, 0.0499], ["Si", 0.499, 0.8325, 0.05], ["Si", 0.4998, 0.333, 0.05], ["Si", 0.6663, 0.6669, 0.0496], ["Si", 0.8334, 0.0002, 0.0501], ["Si", 0.6669, 0.1667, 0.0504], ["Si", 0.8334, 0.5016, 0.0505], ["Si", 0.9995, 0.833, 0.0497], ["Si", 0.9994, 0.3335, 0.0505], ["C", 0.1667, 0.5, 0.0627], ["C", 0.3333, 0.8333, 0.0627], ["C", 0.1667, 1.0, 0.0627], ["C", 0.3333, 0.3333, 0.0627], ["C", 0.5, 0.6667, 0.0627], ["C", 0.5, 0.1667, 0.0627], ["C", 0.6667, 0.5, 0.0627], ["C", 0.8333, 0.8333, 0.0627], ["C", 0.6667, 1.0, 0.0627], ["C", 0.8333, 0.3333, 0.0627], ["C", 0.0, 0.6667, 0.0627], ["C", 0.0, 0.1667, 0.0627], ["Si", 0.1667, 0.5, 0.1005], ["Si", 0.3333, 0.8333, 0.1005], ["Si", 0.1667, 1.0, 0.1005], ["Si", 0.3333, 0.3333, 0.1005], ["Si", 0.5, 0.6667, 0.1005], ["Si", 0.5, 0.1667, 0.1005], ["Si", 0.6667, 0.5, 0.1005], ["Si", 0.8333, 0.8333, 0.1005], ["Si", 0.6667, 1.0, 0.1005], ["Si", 0.8333, 0.3333, 0.1005], ["Si", 0.0, 0.6667, 0.1005], ["Si", 0.0, 0.1667, 0.1005], ["C", 0.1667, 0.6667, 0.1131], ["C", 0.3333, 0.0, 0.1131], ["C", 0.1667, 0.1667, 0.1131], ["C", 0.3333, 0.5, 0.1131], ["C", 0.5, 0.8333, 0.1131], ["C", 0.5, 0.3333, 0.1131], ["C", 0.6667, 0.6667, 0.1131], ["C", 0.8333, 0.0, 0.1131], ["C", 0.6667, 0.1667, 0.1131], ["C", 0.8333, 0.5, 0.1131], ["C", 0.0, 0.8333, 0.1131], ["C", 0.0, 0.3333, 0.1131], ["Si", 0.1667, 0.6667, 0.1508], ["Si", 0.3333, 0.0, 0.1508], ["Si", 0.1667, 0.1667, 0.1508], ["Si", 0.3333, 0.5, 0.1508], ["Si", 0.5, 0.8333, 0.1508], ["Si", 0.5, 0.3333, 0.1508], ["Si", 0.6667, 0.6667, 0.1508], ["Si", 0.8333, 0.0, 0.1508], ["Si", 0.6667, 0.1667, 0.1508], ["Si", 0.8333, 0.5, 0.1508], ["Si", 0.0, 0.8333, 0.1508], ["Si", 0.0, 0.3333, 0.1508], ["C", 1.0, 0.5, 0.1633], ["C", 0.1667, 0.8333, 0.1633], ["C", 0.0, 0.0, 0.1633], ["C", 0.1667, 0.3333, 0.1633], ["C", 0.3333, 0.6667, 0.1633], ["C", 0.3333, 0.1667, 0.1633], ["C", 0.5, 0.5, 0.1633], ["C", 0.6667, 0.8333, 0.1633], ["C", 0.5, 1.0, 0.1633], ["C", 0.6667, 0.3333, 0.1633], ["C", 0.8333, 0.6667, 0.1633], ["C", 0.8333, 0.1667, 0.1633], ["Si", 1.0, 0.5, 0.2011], ["Si", 0.1667, 0.8333, 0.2011], ["Si", 0.0, 0.0, 0.2011], ["Si", 0.1667, 0.3333, 0.2011], ["Si", 0.3333, 0.6667, 0.2011], ["Si", 0.3333, 0.1667, 0.2011], ["Si", 0.5, 0.5, 0.2011], ["Si", 0.6667, 0.8333, 0.2011], ["Si", 0.5, 1.0, 0.2011], ["Si", 0.6667, 0.3333, 0.2011], ["Si", 0.8333, 0.6667, 0.2011], ["Si", 0.8333, 0.1667, 0.2011], ["C", 0.1667, 0.6667, 0.2137], ["C", 0.3333, 0.0, 0.2137], ["C", 0.1667, 0.1667, 0.2137], ["C", 0.3333, 0.5, 0.2137], ["C", 0.5, 0.8333, 0.2137], ["C", 0.5, 0.3333, 0.2137], ["C", 0.6667, 0.6667, 0.2137], ["C", 0.8333, 0.0, 0.2137], ["C", 0.6667, 0.1667, 0.2137], ["C", 0.8333, 0.5, 0.2137], ["C", 0.0, 0.8333, 0.2137], ["C", 0.0, 0.3333, 0.2137], ["H", 0.1667, 0.6667, 0.235], ["H", 0.3333, 0.0, 0.235], ["H", 0.1667, 0.1667, 0.235], ["H", 0.3333, 0.5, 0.235], ["H", 0.5, 0.8333, 0.235], ["H", 0.5, 0.3333, 0.235], ["H", 0.6667, 0.6667, 0.235], ["H", 0.8333, 0.0, 0.235], ["H", 0.6667, 0.1667, 0.235], ["H", 0.8333, 0.5, 0.235], ["H", 0.0, 0.8333, 0.235], ["H", 0.0, 0.3333, 0.235], ["O", 0.9238, 0.021, 0.7403], ["O", 0.2815, 0.3809, 0.8645], ["Ca", 0.7048, 0.5795, 0.7971], ["Ca", 0.9301, 0.7857, 0.6598], ["O", 0.4622, 0.0655, 0.8083], ["Ca", 0.0355, 0.6271, 0.772], ["Sc", 0.8575, 0.349, 0.9463], ["O", 0.4138, 0.1587, 0.8981], ["O", 0.5489, 0.3595, 0.7707], ["O", 0.8337, 0.4468, 0.7947], ["O", 0.7621, 0.7726, 0.6998], ["Ca", 0.6778, 0.2716, 0.825], ["O", 0.7668, 0.9781, 0.6479], ["O", 0.0228, 0.5061, 0.58], ["O", 0.1436, 0.1484, 0.6231], ["O", 0.6938, 0.3489, 0.9689], ["O", 0.0036, 0.9813, 0.5791], ["O", 0.4748, 0.4737, 0.5802], ["O", 0.6021, 0.0589, 0.8603], ["Ca", 0.1619, 0.0402, 0.7297], ["O", 0.5041, 0.022, 0.64], ["O", 0.8226, 0.672, 0.965], ["O", 0.329, 0.6499, 0.9657], ["O", 0.3959, 0.0911, 0.7339], ["O", 0.6752, 0.4872, 0.8396], ["Ca", 0.9101, 0.0716, 0.606], ["O", 0.4048, 0.3183, 0.6857], ["Ca", 0.9302, 0.578, 0.8393], ["Ca", 0.9608, 0.8882, 0.7765], ["Ca", 0.3356, 0.9238, 0.8814], ["Sc", 0.9972, 0.1528, 0.942], ["O", 0.7352, 0.8733, 0.7844], ["O", 0.8393, 0.6597, 0.5808], ["Ca", 0.5928, 0.7419, 0.6658], ["Sc", 0.7475, 0.3795, 0.7583], ["O", 0.1459, 0.8798, 0.6378], ["O", 0.492, 0.4889, 0.9667], ["Sc", 0.5422, 0.1823, 0.6071], ["Ca", 0.6032, 0.1051, 0.7186], ["Ca", 0.0077, 0.8391, 0.9415], ["O", 0.2646, 0.8169, 0.8418], ["O", 0.1715, 0.8333, 0.9673], ["Sc", 0.6515, 0.9409, 0.8847], ["Ca", 0.0544, 0.3457, 0.8804], ["O", 0.3529, 0.6779, 0.5789], ["Ca", 0.3458, 0.9969, 0.9392], ["Ca", 0.2, 0.5301, 0.6052], ["O", 0.8735, 0.3648, 0.8572], ["O", 0.5009, 0.8996, 0.9122], ["Ca", 0.6041, 0.4073, 0.6599], ["Sc", 0.2284, 0.8885, 0.8081], ["Ca", 0.6728, 0.799, 0.7408], ["Ca", 0.4841, 0.349, 0.7252], ["Sc", 0.8984, 0.7118, 0.7179], ["Sc", 0.1501, 0.964, 0.6012], ["Ca", 0.8452, 0.4819, 0.6028], ["Ca", 0.4951, 0.8785, 0.8276], ["Ca", 0.8275, 0.0982, 0.7716], ["O", 0.1743, 0.8319, 0.579], ["Ca", 0.1614, 0.6531, 0.9394], ["O", 0.9971, 0.5142, 0.9691], ["Ca", 0.8859, 0.0243, 0.695], ["O", 0.6683, 0.1667, 0.7614], ["O", 0.9282, 0.6048, 0.6867], ["O", 0.3781, 0.689, 0.6396], ["Sc", 0.3208, 0.2807, 0.8927], ["O", 0.3406, 0.1658, 0.966], ["O", 0.6643, 0.8541, 0.9666], ["O", 0.5195, 0.8639, 0.7177], ["O", 0.5067, 0.0067, 0.968], ["Sc", 0.432, 0.1426, 0.7749], ["O", 0.9466, 0.4513, 0.7391], ["Ca", 0.5268, 0.322, 0.9417], ["O", 0.5013, 0.0211, 0.5801], ["O", 0.0319, 0.4144, 0.9212], ["Sc", 0.7092, 0.1282, 0.6527], ["O", 0.83, 0.1767, 0.5809], ["O", 0.1369, 0.3085, 0.9683], ["O", 0.2142, 0.0416, 0.7799], ["O", 0.1516, 0.2305, 0.9144], ["O", 0.6794, 0.8493, 0.5816], ["O", 0.8021, 0.1996, 0.6891], ["O", 0.6883, 0.2127, 0.9239], ["O", 0.2717, 0.7757, 0.7818], ["Sc", 0.6506, 0.0083, 0.9422], ["Sc", 0.8797, 0.4125, 0.7024], ["Ca", 0.3046, 0.8303, 0.6558], ["Ca", 0.5231, 0.5525, 0.8633], ["O", 0.7905, 0.6455, 0.7527], ["O", 0.6871, 0.3604, 0.7153], ["O", 0.7302, 0.3027, 0.6344], ["O", 0.5833, 0.7808, 0.8594], ["O", 0.1616, 0.8259, 0.9125], ["Ca", 0.6596, 0.2599, 0.8839], ["Ca", 0.2493, 0.1335, 0.6598], ["Ca", 0.5037, 0.8553, 0.605], ["O", 0.0672, 0.982, 0.6886], ["O", 0.0853, 0.8068, 0.7376], ["O", 0.6562, 0.3317, 0.5797], ["O", 0.8107, 0.01, 0.9158], ["O", 0.999, 0.0061, 0.9663], ["O", 0.1722, 0.3366, 0.5806], ["Ca", 0.3186, 0.8414, 0.7401], ["O", 0.0011, 0.7548, 0.8059], ["Sc", 0.3161, 0.2968, 0.6013], ["O", 0.6984, 0.6342, 0.6437], ["Ca", 0.6572, 0.6531, 0.6007], ["Ca", 0.6406, 0.6746, 0.9429], ["Ca", 0.2977, 0.4544, 0.9415], ["O", 0.3274, 0.1462, 0.58], ["O", 0.8368, 0.1703, 0.9665], ["O", 0.4871, 0.469, 0.9098], ["O", 0.4466, 0.2743, 0.6281]]}, "definitions": "The barrier for holes is the channel's valence edge less the insulator's, and that for electrons is the insulator's conduction edge less the channel's. By our own rule, the glass's valence edge passes over one filled level for every 20 anions, which in oxides usually puts it 0.2 to 0.7 eV under the highest, and with nitrogen can put it further. Its conduction edge passes over up to as many empty levels that are spread over fewer than ten atoms.", "run_times": ["r²SCAN and HSE06 on the channel's crystal (8 atoms): 8 s on 16 vCPUs (Intel Xeon).", "melt, quench and vibrations of the glass with PET-MAD, 6 runs (114 atoms): 2,068 to 5,602 s each on 4 vCPUs (AMD EPYC).", "r²SCAN relaxation of the glass in the DFT code, 6 runs (114 atoms): 132 to 602 s each on 16 vCPUs (AMD EPYC, Intel Xeon).", "levels of the glass in the DFT code, once with HSE06 and twice with dielectric-dependent PBE0, 6 runs (114 atoms): 355 to 1,069 s each on 16 vCPUs (AMD EPYC, Intel Xeon).", "melt and quench of the insulator on the channel with PET-MAD, 10 runs (281 atoms): 759 to 2,661 s each on 16 vCPUs (AMD EPYC, Intel Xeon).", "r²SCAN relaxation of the stack in the DFT code, 10 runs (377 atoms): 207 to 1,723 s each on 16 vCPUs (AMD EPYC, Intel Xeon)."]}